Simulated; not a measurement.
{"formula": "CuFe2Cl8", "space_group": "C2/m", "property": "magnetic ground state among collinear orders", "method": {"name": "r²SCAN+U+rVV10 (U = 3 eV on Cu and 2.5 eV on Fe)", "program": "dft", "known_error": "On oxides and halides with a U in our tests, it told rightly whether a magnet has a net moment or is an antiferromagnet in 158 of 184, missed measured ordered moments by 0.3 μB on average, and gave an order to 10 of 11 that really have none. Its competing phases and elements may have used any of our builds. Put on one zero, their energies agreed within 0.13 meV per atom in nine of ten, but about one magnetic run in fifty ended in another state."}, "notes": ["The moments are spins alone, and a site's is that within a sphere whose radius is about 0.4 of its atom's shortest bond.", "A label such as Cl2 counts that element's sites, in the structure's order.", "In our tests on five chlorides and bromides, the gap in r²SCAN with a U was up to 1.5 eV too narrow.", "Where Cu is beyond divalent, the gap and the moments can be false: r²SCAN with a U gave both to LaCuO₃, whose films are paramagnetic metals (Wang et al., arXiv:2504.07369, 2025)."], "caution": "Some of these results are doubtful; see the notes after them.", "values": {"magnetic_order": "antiferromagnetic", "kind_of_order_is_decided_in_this_method": true, "net_moment_μB_per_formula_unit": 0.0, "site_moments_μB": {"Cu": [0.58, -0.58], "Fe": [3.84, -3.84], "Cl2": [0.19, -0.19], "Cl3": [0.11, -0.11]}, "list_of_orders": [{"order": "the ground state's order (spins opposed in all of the Cu–Fe pairs at 3.22 Å, all at 4.04 Å and all of the Fe–Fe pairs at 4.54 Å)", "energy_meV_per_magnetic_atom": -40}, {"order": "spins opposed in all of the Cu–Fe pairs at 3.22 Å, all at 4.04 Å and half of the Fe–Fe pairs at 4.54 Å", "energy_meV_per_magnetic_atom": -38}, {"order": "Cu opposed to Fe (spins opposed in all of the Cu–Fe pairs at 3.22 Å, all at 4.04 Å and none of the Fe–Fe pairs at 4.54 Å)", "energy_meV_per_magnetic_atom": -35}, {"order": "parallel spins", "energy_meV_per_magnetic_atom": 0}]}, "structure": {"cell": {"a": 12.444, "b": 7.391, "c": 5.946, "beta": 96.35}, "sites": [["Cu", "2a", 0, 0, 0], ["Fe", "4i", 0.1709, 0, 0.6237], ["Cl", "4i", 0.1573, 0, 0.2404], ["Cl", "4i", 0.342, 0, 0.7225], ["Cl", "8j", 0.0861, 0.2316, 0.7642]], "relaxed_in": "r²SCAN+U+rVV10 (U = 3 eV on Cu and 2.5 eV on Fe)", "starting_structure": "a calculated one from the Alexandria database"}, "ground_state": {"method": "r²SCAN+U+rVV10", "program": "dft", "energy_above_hull_meV_per_atom": 88}, "notes_on_the_results": {"notes": ["By their coarse meshes of k-points, the list's energies can be several meV off.", "The crystal's relaxation moved far from the starting structure.", "Started from a learned potential's guess instead, DFT relaxes the crystal into another form, with space group C2/m and 25.39 Å³ per atom, which is 18 meV per atom lower. That form is antiferromagnetic, with moments of up to 3.85 μB within atomic spheres.", "Another structure of this formula, one from Alexandria in space group C2/m too but with its atoms arranged differently, lies 18 meV per atom below the crystal.", "Spins are opposed in all of the Cu–Fe pairs at 3.25 Å and in all at 4.07 Å. The spins form alternating (1 0 −1) layers, 2.8 Å apart.", "This is the lowest state found from 24 collinear starts. The list's distances and energies, per Cu or Fe atom, are from rougher runs with fewer k-points, on the structure relaxed from parallel spins. With the two compared states relaxed and with the full k-points, this state lies 44 meV per Cu or Fe atom below parallel spins. The list leaves out further states, from −25 up.", "The electrons with a U may settle in several states, and this is the lowest that a search found in this cell."]}}